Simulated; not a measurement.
{"pair": "Cu–Lu", "atomic_numbers": [29, 71], "series": ["Short-range repulsion between Cu and another atom", "Short-range repulsion between Lu and another atom"], "about": "The energy of two neutral atoms as they're pushed together, over that of the separate atoms in the same method. It sets how an ion scatters and slows in plasma etching, sputtering and implantation. Each value is that of the lowest electronic state found with the nuclei at rest. A real collision can be too fast to stay in that state, and can eject electrons, and in a solid the neighbours change the last few eV.", "method": "All-electron calculations in PySCF, spin-unrestricted, with scalar relativity (spin-free X2C), Gaussian nuclei, density fitting and no spin–orbit coupling. The basis is Dyall's uncontracted all-electron triple-zeta one, to which we added even-tempered diffuse functions, and d and f functions in its gaps. It has no counterpoise correction. Of the functionals, r²SCAN is the main one, and only ωB97M-V has a term for dispersion.", "search": "At each distance r²SCAN searched the spins and the numbers of filled σ, π, δ and φ orbitals, in the like double-zeta basis, with real orbitals and the symmetry C2v. It moved one electron at a time, tried the neighbouring distances' configurations and orbitals, and tried opposite spins on the two atoms. The other methods ranked up to twelve of its configurations within 2 eV of its lowest, in that basis. Its own lowest few and each of theirs were then run in the triple-zeta basis, where each method gives its lowest. They all start from r²SCAN's orbitals, so they can miss a state that it puts higher or lacks, as where Hartree–Fock would part the two spins further, or slide into another of the same symmetry. No solution's stability was tested, so one may be a saddle point, and too high. For each free atom, up to eight within 2 eV were run in every method. A d-block atom was also run from every high-spin filling of its s and d orbitals, and of their hybrids. Under about 100 eV, Hartree–Fock then made a like search of its own for the pair, and gives the lower of its two results. MP2 and CCSD(T) weren't run on that search's states.", "correlated_methods": "CCSD(T) is unrestricted MP2 in the triple-zeta basis, plus the difference between CCSD(T) and MP2 in the double-zeta one, without its highest empty orbitals. For the pair it's the lowest over the configurations that are lowest in r²SCAN, ωB97M-V or MP2. A run with an amplitude over 0.6 has broken down, and isn't counted, for the pair or for an atom. CCSD(T) also needs the same Hartree–Fock determinant in both bases. So under 100 eV it isn't given where a jump in the difference between their MP2 correlation energies suggests otherwise, as at about 0.2% of points. MP2 and CCSD(T) correlate the outer 34 of the 100 electrons, and are given only at distances where a gap still lies between those and the rest. In MP2 tests of four heavy pairs that freeze shallow shells, that raised the repulsion by up to 4% at 20 to 110 eV, and by up to 16% at a few eV.", "formulas": "ZBL, Kr–C and Molière aren't calculations of this pair. They're the general screened Coulomb formulas that simulators of sputtering and implantation use, with the last two on Firsov's screening length, as in SDTrimSP's manual (Mutzke et al., report IPP 2019-02).", "numerical_checks": "A sample of 89 pairs was searched again, about twice as widely. Atoms with open d shells are the hardest to search, and there is one such atom in 39 of those pairs, and two in 14. Of the sample's 1845 distances, the second search was over 0.05 eV lower at 5 (at worst by 0.08 eV, for Mg–La at 2.2 Å, or 4% of its energy of 2.11 eV), and the first at 4 (at worst by 0.12 eV, for Br–Zr at 2 Å, or 7.1% of its energy of -1.67 eV). At 24 test geometries of 12 pairs, a much finer grid, exact integrals on the same density, and dropping fewer nearly dependent functions each moved r²SCAN's repulsion by at most 0.004 eV, and at most 0.7%.", "lab_check": "This sort of pair hasn't been checked against measurements, which we have only for pairs of noble gases. Pairs of noble gases missed our check against 26 curves of 14 pairs, which were fitted to the scattering of fast beams between 1954 and 1974, and mostly come from one review (Leonas, Sov. Phys. Usp. 15, 266 (1973)). At the middles of those curves, from 0.4 to 78 eV, r²SCAN's closest approach is off by a mean 5.4% (the mark was 5%, the signed mean is +3.7% and the worst 13%), CCSD(T)'s by 5.4% and the ZBL formula's by 9.7%. In its changes between pairs, of a mean 0.61 Å, r²SCAN is off by 21% (the mark was a third), with the right sign in 219 of the 222 over 0.1 Å.", "doubts": ["Some of these results are doubtful; see the notes after them."], "free_atoms_in_r²SCAN": {"Cu": {"spin": 1, "highest_filled_level_eV": -4.91}, "Lu": {"spin": 1, "highest_filled_level_eV": -2.62}}, "energies_eV": [{"distance_Å": 0.35, "r²SCAN": 7358.0, "LDA": 7343.2, "PBE0": 7354.1, "ωB97M-V": 7358.9, "Hartree–Fock": 7353.6, "ZBL": 8127.1, "Kr–C": 7496.8, "Molière": 8427.8}, {"distance_Å": 0.4, "r²SCAN": 4940.7, "LDA": 4930.8, "PBE0": 4938.1, "ωB97M-V": 4941.9, "Hartree–Fock": 4934.3, "ZBL": 5617.9, "Kr–C": 5147.6, "Molière": 6050.4}, {"distance_Å": 0.45, "r²SCAN": 3430.7, "LDA": 3422.8, "PBE0": 3429.0, "ωB97M-V": 3432.1, "Hartree–Fock": 3425.5, "ZBL": 3992.5, "Kr–C": 3628.7, "Molière": 4437.8}, {"distance_Å": 0.5, "r²SCAN": 2450.4, "LDA": 2444.0, "PBE0": 2449.3, "ωB97M-V": 2452.1, "Hartree–Fock": 2447.1, "ZBL": 2902.0, "Kr–C": 2614.3, "Molière": 3306.6}, {"distance_Å": 0.6, "r²SCAN": 1311.5, "LDA": 1307.2, "PBE0": 1311.6, "ωB97M-V": 1313.9, "Hartree–Fock": 1311.3, "ZBL": 1615.7, "Kr–C": 1429.6, "Molière": 1898.1}, {"distance_Å": 0.7, "r²SCAN": 710.5, "LDA": 707.7, "PBE0": 711.1, "ωB97M-V": 712.9, "Hartree–Fock": 711.1, "ZBL": 948.1, "Kr–C": 824.3, "Molière": 1123.8}, {"distance_Å": 0.8, "r²SCAN": 396.2, "LDA": 394.2, "PBE0": 397.0, "ωB97M-V": 398.2, "Hartree–Fock": 397.1, "MP2": 395.4, "CCSD(T)": 396.0, "ZBL": 578.6, "Kr–C": 494.0, "Molière": 679.8}, {"distance_Å": 0.9, "r²SCAN": 230.3, "LDA": 228.8, "PBE0": 231.3, "ωB97M-V": 232.2, "Hartree–Fock": 231.9, "MP2": 229.4, "CCSD(T)": 230.2, "ZBL": 364.1, "Kr–C": 304.5, "Molière": 417.9}, {"distance_Å": 1.0, "r²SCAN": 138.3, "LDA": 137.0, "PBE0": 139.4, "ωB97M-V": 140.1, "Hartree–Fock": 140.6, "MP2": 137.7, "CCSD(T)": 138.5, "ZBL": 235.1, "Kr–C": 191.6, "Molière": 260.2}, {"distance_Å": 1.1, "r²SCAN": 84.27, "LDA": 83.13, "PBE0": 85.4, "ωB97M-V": 86.02, "Hartree–Fock": 87.12, "MP2": 83.92, "CCSD(T)": 84.78, "ZBL": 155.2, "Kr–C": 122.5, "Molière": 163.6}, {"distance_Å": 1.2, "r²SCAN": 51.51, "LDA": 50.45, "PBE0": 52.64, "ωB97M-V": 53.2, "Hartree–Fock": 54.67, "MP2": 51.26, "CCSD(T)": 52.19, "ZBL": 104.6, "Kr–C": 79.27, "Molière": 103.7}, {"distance_Å": 1.3, "r²SCAN": 31.42, "LDA": 30.46, "PBE0": 32.55, "ωB97M-V": 33.05, "Hartree–Fock": 34.73, "MP2": 31.29, "CCSD(T)": 32.21, "ZBL": 71.71, "Kr–C": 51.77, "Molière": 66.23}, {"distance_Å": 1.4, "r²SCAN": 19.12, "LDA": 18.25, "PBE0": 20.21, "ωB97M-V": 20.66, "Hartree–Fock": 22.45, "MP2": 19.02, "CCSD(T)": 19.96, "ZBL": 50.0, "Kr–C": 34.07, "Molière": 42.54}, {"distance_Å": 1.5, "r²SCAN": 11.57, "LDA": 10.62, "PBE0": 12.58, "ωB97M-V": 12.86, "Hartree–Fock": 14.85, "MP2": 11.49, "CCSD(T)": 12.31, "ZBL": 35.4, "Kr–C": 22.55, "Molière": 27.46}, {"distance_Å": 1.6, "r²SCAN": 6.788, "LDA": 5.849, "PBE0": 7.696, "ωB97M-V": 7.947, "Hartree–Fock": 10.08, "MP2": 6.806, "CCSD(T)": 7.488, "ZBL": 25.4, "Kr–C": 15.01, "Molière": 17.81}, {"distance_Å": 1.8, "r²SCAN": 1.715, "LDA": 0.652, "PBE0": 2.506, "ωB97M-V": 2.532, "Hartree–Fock": 4.964, "MP2": 1.5, "CCSD(T)": 2.01, "ZBL": 13.56, "Kr–C": 6.729, "Molière": 7.573}, {"distance_Å": 2.0, "r²SCAN": -0.713, "LDA": -1.726, "PBE0": -0.112, "ωB97M-V": -0.136, "Hartree–Fock": 2.467, "MP2": -0.932, "CCSD(T)": -0.572, "ZBL": 7.524, "Kr–C": 3.057, "Molière": 3.261}, {"distance_Å": 2.2, "r²SCAN": -1.858, "LDA": -2.76, "PBE0": -1.373, "ωB97M-V": -1.444, "Hartree–Fock": 1.047, "MP2": -2.019, "CCSD(T)": -1.804, "ZBL": 4.304, "Kr–C": 1.403, "Molière": 1.418}], "closest_approach": {"about": "The turning point of a head-on collision with that energy in the centre-of-mass frame, by interpolating each method's energies.", "values": [{"energy_eV": 1, "distance_Å": {"r²SCAN": 1.845, "LDA": 1.78, "PBE0": 1.897, "ωB97M-V": 1.897, "MP2": 1.83, "CCSD(T)": 1.862, "ZBL": 2.761, "Kr–C": 2.288, "Molière": 2.285}, "formulas'_errors_in_%_of_r²SCAN's_distance": {"ZBL": 49.6, "Kr–C": 24.0, "Molière": 23.8}, "of_the_methods_but_Hartree–Fock": {"spread_in_%_of_r²SCAN's_distance": 6.3, "against_ZBL": "all stop the atoms closer together"}}, {"energy_eV": 3, "distance_Å": {"r²SCAN": 1.733, "LDA": 1.69, "PBE0": 1.774, "ωB97M-V": 1.776, "Hartree–Fock": 1.947, "MP2": 1.726, "CCSD(T)": 1.75, "ZBL": 2.334, "Kr–C": 2.005, "Molière": 2.02}, "formulas'_errors_in_%_of_r²SCAN's_distance": {"ZBL": 34.7, "Kr–C": 15.7, "Molière": 16.6}, "of_the_methods_but_Hartree–Fock": {"spread_in_%_of_r²SCAN's_distance": 5.0, "against_ZBL": "all stop the atoms closer together"}}, {"energy_eV": 10, "distance_Å": {"r²SCAN": 1.528, "LDA": 1.511, "PBE0": 1.547, "ωB97M-V": 1.553, "Hartree–Fock": 1.602, "MP2": 1.527, "CCSD(T)": 1.543, "ZBL": 1.902, "Kr–C": 1.701, "Molière": 1.735}, "formulas'_errors_in_%_of_r²SCAN's_distance": {"ZBL": 24.5, "Kr–C": 11.3, "Molière": 13.5}, "of_the_methods_but_Hartree–Fock": {"spread_in_%_of_r²SCAN's_distance": 2.8, "against_ZBL": "all stop the atoms closer together"}}, {"energy_eV": 30, "distance_Å": {"r²SCAN": 1.309, "LDA": 1.303, "PBE0": 1.317, "ωB97M-V": 1.321, "Hartree–Fock": 1.333, "MP2": 1.309, "CCSD(T)": 1.315, "ZBL": 1.549, "Kr–C": 1.431, "Molière": 1.48}, "formulas'_errors_in_%_of_r²SCAN's_distance": {"ZBL": 18.3, "Kr–C": 9.3, "Molière": 13.0}, "of_the_methods_but_Hartree–Fock": {"spread_in_%_of_r²SCAN's_distance": 1.3, "against_ZBL": "all stop the atoms closer together"}}, {"energy_eV": 100, "distance_Å": {"r²SCAN": 1.065, "LDA": 1.063, "PBE0": 1.068, "ωB97M-V": 1.069, "Hartree–Fock": 1.071, "MP2": 1.064, "CCSD(T)": 1.066, "ZBL": 1.212, "Kr–C": 1.146, "Molière": 1.208}, "formulas'_errors_in_%_of_r²SCAN's_distance": {"ZBL": 13.7, "Kr–C": 7.6, "Molière": 13.4}, "of_the_methods_but_Hartree–Fock": {"spread_in_%_of_r²SCAN's_distance": 0.6, "against_ZBL": "all stop the atoms closer together"}}, {"energy_eV": 300, "distance_Å": {"r²SCAN": 0.85, "LDA": 0.849, "PBE0": 0.851, "ωB97M-V": 0.852, "Hartree–Fock": 0.851, "MP2": 0.85, "CCSD(T)": 0.85, "ZBL": 0.944, "Kr–C": 0.903, "Molière": 0.97}, "formulas'_errors_in_%_of_r²SCAN's_distance": {"ZBL": 11.0, "Kr–C": 6.2, "Molière": 14.0}, "of_the_methods_but_Hartree–Fock": {"spread_in_%_of_r²SCAN's_distance": 0.3, "against_ZBL": "all stop the atoms closer together"}}, {"energy_eV": 1000, "distance_Å": {"r²SCAN": 0.644, "LDA": 0.643, "PBE0": 0.644, "ωB97M-V": 0.644, "Hartree–Fock": 0.644, "ZBL": 0.69, "Kr–C": 0.664, "Molière": 0.723}, "formulas'_errors_in_%_of_r²SCAN's_distance": {"ZBL": 7.1, "Kr–C": 3.1, "Molière": 12.3}, "of_the_methods_but_Hartree–Fock": {"spread_in_%_of_r²SCAN's_distance": 0.2, "against_ZBL": "all stop the atoms closer together"}}, {"energy_eV": 3000, "distance_Å": {"r²SCAN": 0.4696, "LDA": 0.4692, "PBE0": 0.4695, "ωB97M-V": 0.4696, "Hartree–Fock": 0.4693, "ZBL": 0.4946, "Kr–C": 0.4786, "Molière": 0.517}, "formulas'_errors_in_%_of_r²SCAN's_distance": {"ZBL": 5.3, "Kr–C": 1.9, "Molière": 10.1}, "of_the_methods_but_Hartree–Fock": {"spread_in_%_of_r²SCAN's_distance": 0.1, "against_ZBL": "all stop the atoms closer together"}}]}, "momentum_transfer_cross_section": {"about": "The classical scattering integral of 1 − cos θ over the impact area, at that energy in the centre-of-mass frame, by our own quadrature. A calculated curve counts only where it's positive, so the pair's attraction is left out. The nuclear stopping is the energy that the moving atom loses to one at rest, integrated over the impact area, and so is that area times half its loss in a head-on collision. It's for the elements' mean masses, and leaves out electronic stopping.", "values": [{"energy_eV": 100, "area_Å²": {"r²SCAN": 4.06, "LDA": 4.05, "PBE0": 4.08, "ωB97M-V": 4.1, "MP2": 4.06, "CCSD(T)": 4.08, "ZBL": 5.34, "Kr–C": 4.72, "Molière": 5.18}, "formulas'_errors_in_%_of_r²SCAN's_area": {"ZBL": 31.3, "Kr–C": 16.2, "Molière": 27.3}, "nuclear_stopping": {"Cu on Lu": {"energy_in_the_laboratory_eV": 136, "eV_Å²": {"r²SCAN": 217.0, "ZBL": 284.0}}, "Lu on Cu": {"energy_in_the_laboratory_eV": 375, "eV_Å²": {"r²SCAN": 596.0, "ZBL": 783.0}}}}, {"energy_eV": 300, "area_Å²": {"r²SCAN": 2.65, "LDA": 2.64, "PBE0": 2.65, "ωB97M-V": 2.66, "MP2": 2.65, "CCSD(T)": 2.65, "ZBL": 3.31, "Kr–C": 3.02, "Molière": 3.43}, "formulas'_errors_in_%_of_r²SCAN's_area": {"ZBL": 24.8, "Kr–C": 13.8, "Molière": 29.4}, "nuclear_stopping": {"Cu on Lu": {"energy_in_the_laboratory_eV": 409, "eV_Å²": {"r²SCAN": 424.0, "ZBL": 529.0}}, "Lu on Cu": {"energy_in_the_laboratory_eV": 1126, "eV_Å²": {"r²SCAN": 1170.0, "ZBL": 1460.0}}}}, {"energy_eV": 1000, "area_Å²": {"r²SCAN": 1.55, "LDA": 1.55, "PBE0": 1.55, "ωB97M-V": 1.55, "ZBL": 1.83, "Kr–C": 1.69, "Molière": 1.99}, "formulas'_errors_in_%_of_r²SCAN's_area": {"ZBL": 17.7, "Kr–C": 8.9, "Molière": 28.3}, "nuclear_stopping": {"Cu on Lu": {"energy_in_the_laboratory_eV": 1363, "eV_Å²": {"r²SCAN": 827.0, "ZBL": 974.0}}, "Lu on Cu": {"energy_in_the_laboratory_eV": 3753, "eV_Å²": {"r²SCAN": 2280.0, "ZBL": 2680.0}}}}, {"energy_eV": 3000, "area_Å²": {"r²SCAN": 0.874, "LDA": 0.873, "PBE0": 0.874, "ωB97M-V": 0.874, "ZBL": 0.979, "Kr–C": 0.913, "Molière": 1.08}, "formulas'_errors_in_%_of_r²SCAN's_area": {"ZBL": 12.0, "Kr–C": 4.5, "Molière": 23.7}, "nuclear_stopping": {"Cu on Lu": {"energy_in_the_laboratory_eV": 4090, "eV_Å²": {"r²SCAN": 1400.0, "ZBL": 1560.0}}, "Lu on Cu": {"energy_in_the_laboratory_eV": 11260, "eV_Å²": {"r²SCAN": 3850.0, "ZBL": 4310.0}}}}]}, "electronic_states": {"about": "In r²SCAN. The screening is the energy as a share of the bare nuclei's repulsion. The spin is the excess of electrons with one spin over those with the other, or 2S. Where S² is well over S(S + 1), the determinant mixes several spin states, and its spin needn't be the true ground state's. Other methods' spins are given where their lowest configuration's differs. A dipole is positive if the second atom's end is. The next configuration's energy is over the lowest's, and is given only where one that was run lies within 1 eV. It has to differ in its numbers of σ, π, δ or φ electrons, or of doubly filled orbitals.", "values": [{"distance_Å": 0.35, "screening": 0.0869, "electrons": "35 σ, 42 π, 19 δ, 4 φ", "spin": 4, "S²": 6.01, "highest_filled_level_eV": -5.89, "dipole_D": -0.73, "spin_in_other_methods": {"LDA": 0}, "next_configuration_eV": 0.46, "starts_tried": 17}, {"distance_Å": 0.4, "screening": 0.0667, "electrons": "36 σ, 42 π, 18 δ, 4 φ", "spin": 4, "S²": 6.2, "highest_filled_level_eV": -6.35, "dipole_D": 1.11, "next_configuration_eV": 0.8, "starts_tried": 18}, {"distance_Å": 0.45, "screening": 0.0521, "electrons": "36 σ, 42 π, 18 δ, 4 φ", "spin": 4, "S²": 6.05, "highest_filled_level_eV": -6.35, "dipole_D": 1.81, "next_configuration_eV": 0.85, "starts_tried": 20}, {"distance_Å": 0.5, "screening": 0.0413, "electrons": "36 σ, 42 π, 18 δ, 4 φ", "spin": 4, "S²": 6.02, "highest_filled_level_eV": -5.35, "dipole_D": 1.32, "starts_tried": 21}, {"distance_Å": 0.6, "screening": 0.0265, "electrons": "37 σ, 42 π, 17 δ, 4 φ", "spin": 4, "S²": 6.0, "highest_filled_level_eV": -4.32, "dipole_D": 3.09, "next_configuration_eV": 0.14, "starts_tried": 23}, {"distance_Å": 0.7, "screening": 0.0168, "electrons": "37 σ, 42 π, 17 δ, 4 φ", "spin": 4, "S²": 6.0, "highest_filled_level_eV": -3.58, "dipole_D": 4.47, "starts_tried": 23}, {"distance_Å": 0.8, "screening": 0.0107, "electrons": "38 σ, 42 π, 16 δ, 4 φ", "spin": 2, "S²": 2.04, "highest_filled_level_eV": -4.26, "dipole_D": 4.0, "next_configuration_eV": 0.43, "starts_tried": 18}, {"distance_Å": 0.9, "screening": 0.00699, "electrons": "38 σ, 42 π, 16 δ, 4 φ", "spin": 2, "S²": 2.03, "highest_filled_level_eV": -4.26, "dipole_D": 4.06, "next_configuration_eV": 0.9, "starts_tried": 18}, {"distance_Å": 1.0, "screening": 0.00466, "electrons": "38 σ, 42 π, 16 δ, 4 φ", "spin": 2, "S²": 2.05, "highest_filled_level_eV": -4.1, "dipole_D": 4.18, "next_configuration_eV": 0.94, "starts_tried": 17}, {"distance_Å": 1.1, "screening": 0.00313, "electrons": "38 σ, 42 π, 16 δ, 4 φ", "spin": 2, "S²": 2.09, "highest_filled_level_eV": -3.96, "dipole_D": 4.25, "next_configuration_eV": 0.84, "starts_tried": 16}, {"distance_Å": 1.2, "screening": 0.00208, "electrons": "38 σ, 42 π, 16 δ, 4 φ", "spin": 2, "S²": 2.13, "highest_filled_level_eV": -3.82, "dipole_D": 4.23, "next_configuration_eV": 0.66, "starts_tried": 16}, {"distance_Å": 1.3, "screening": 0.00138, "electrons": "38 σ, 42 π, 16 δ, 4 φ", "spin": 2, "S²": 2.16, "highest_filled_level_eV": -3.68, "dipole_D": 4.22, "next_configuration_eV": 0.46, "starts_tried": 16}, {"distance_Å": 1.4, "screening": 0.000903, "electrons": "38 σ, 42 π, 16 δ, 4 φ", "spin": 2, "S²": 2.17, "highest_filled_level_eV": -3.53, "dipole_D": 4.26, "next_configuration_eV": 0.26, "starts_tried": 16}, {"distance_Å": 1.5, "screening": 0.000585, "electrons": "38 σ, 42 π, 16 δ, 4 φ", "spin": 2, "S²": 2.15, "highest_filled_level_eV": -3.37, "dipole_D": 4.33, "next_configuration_eV": 0.06, "starts_tried": 19}, {"distance_Å": 1.6, "screening": 0.000366, "electrons": "39 σ, 41 π, 16 δ, 4 φ", "spin": 2, "S²": 2.01, "highest_filled_level_eV": -3.6, "dipole_D": 2.42, "spin_in_other_methods": {"MP2": 0}, "next_configuration_eV": 0.13, "starts_tried": 18}, {"distance_Å": 1.8, "screening": 0.000104, "electrons": "39 σ, 41 π, 16 δ, 4 φ", "spin": 2, "S²": 2.02, "highest_filled_level_eV": -3.27, "dipole_D": 2.52, "spin_in_other_methods": {"LDA": 0, "PBE0": 0, "ωB97M-V": 0, "MP2": 0, "CCSD(T)": 0}, "next_configuration_eV": 0.03, "starts_tried": 18}, {"distance_Å": 2.0, "screening": -4.81e-05, "electrons": "40 σ, 40 π, 16 δ, 4 φ", "spin": 0, "S²": 0.0, "highest_filled_level_eV": -3.75, "dipole_D": 0.49, "spin_in_other_methods": {"Hartree–Fock": 2}, "next_configuration_eV": 0.27, "starts_tried": 15}, {"distance_Å": 2.2, "screening": -0.000138, "electrons": "40 σ, 40 π, 16 δ, 4 φ", "spin": 0, "S²": 0.0, "highest_filled_level_eV": -3.84, "dipole_D": 0.67, "next_configuration_eV": 0.53, "starts_tried": 13}]}, "convergence_with_the_basis": [{"distance_Å": 0.45, "r²SCAN_eV": {"double_zeta": 3482.9, "triple_zeta": 3430.7, "quadruple_zeta": 3425.5}, "triple_over_quadruple_in_%": 0.2}, {"distance_Å": 0.9, "r²SCAN_eV": {"double_zeta": 233.9, "triple_zeta": 230.3, "quadruple_zeta": 229.8}, "triple_over_quadruple_in_%": 0.2}, {"distance_Å": 1.3, "r²SCAN_eV": {"double_zeta": 31.67, "triple_zeta": 31.42, "quadruple_zeta": 31.24}, "triple_over_quadruple_in_%": 0.6}, {"distance_Å": 1.8, "r²SCAN_eV": {"double_zeta": 1.724, "triple_zeta": 1.715, "quadruple_zeta": 1.699}, "triple_over_quadruple_in_%": 0.9}], "against_VASP": {"about": "How close VASP's PAW files can come. These are other runs than those above: r²SCAN without spin and with Fermi smearing of 0.3 eV, for the pair and its atoms, so that both codes treat spin and occupations alike. The values are free energies. VASP had its PBE-made files, a cubic box of 11 Å and the stated cutoff. Its error is against PySCF with all electrons, and includes those of its frozen cores, its overlapping spheres, its cutoff and its box, and that of PySCF's basis. The box's reached 3.5% in tests with Cs, at 3 eV. VASP's error is given as a percentage only where the all-electron repulsion is over 3 eV. A null is a run that didn't converge or finish, as VASP's may not where its spheres overlap far.", "values": [{"distance_Å": 1.0, "all_electrons_eV": 138.7, "VASP_eV": {"Cu and Lu_3 at 400 eV": 101.2, "Cu_pv and Lu at 400 eV": 254.3, "Cu_sv_GW and Lu at 900 eV": 334.7}, "error_in_%": {"Cu and Lu_3 at 400 eV": -27.0, "Cu_pv and Lu at 400 eV": 83.3, "Cu_sv_GW and Lu at 900 eV": 141.3}}, {"distance_Å": 1.1, "all_electrons_eV": 84.69, "VASP_eV": {"Cu and Lu_3 at 400 eV": 61.77, "Cu_pv and Lu at 400 eV": 155.3, "Cu_sv_GW and Lu at 900 eV": 195.5}, "error_in_%": {"Cu and Lu_3 at 400 eV": -27.1, "Cu_pv and Lu at 400 eV": 83.3, "Cu_sv_GW and Lu at 900 eV": 130.8}}, {"distance_Å": 1.2, "all_electrons_eV": 51.86, "VASP_eV": {"Cu and Lu_3 at 400 eV": 37.74, "Cu_pv and Lu at 400 eV": 93.1, "Cu_sv_GW and Lu at 900 eV": 110.1}, "error_in_%": {"Cu and Lu_3 at 400 eV": -27.2, "Cu_pv and Lu at 400 eV": 79.5, "Cu_sv_GW and Lu at 900 eV": 112.4}}, {"distance_Å": 1.3, "all_electrons_eV": 31.67, "VASP_eV": {"Cu and Lu_3 at 400 eV": 23.21, "Cu_pv and Lu at 400 eV": 53.06, "Cu_sv_GW and Lu at 900 eV": 59.92}, "error_in_%": {"Cu and Lu_3 at 400 eV": -26.7, "Cu_pv and Lu at 400 eV": 67.5, "Cu_sv_GW and Lu at 900 eV": 89.2}}, {"distance_Å": 1.4, "all_electrons_eV": 19.24, "VASP_eV": {"Cu and Lu_3 at 400 eV": 14.45, "Cu_pv and Lu at 400 eV": 29.46, "Cu_sv_GW and Lu at 900 eV": 31.88}, "error_in_%": {"Cu and Lu_3 at 400 eV": -24.9, "Cu_pv and Lu at 400 eV": 53.1, "Cu_sv_GW and Lu at 900 eV": 65.7}}, {"distance_Å": 1.5, "all_electrons_eV": 11.54, "VASP_eV": {"Cu and Lu_3 at 400 eV": 9.065, "Cu_pv and Lu at 400 eV": 16.26, "Cu_sv_GW and Lu at 900 eV": 16.85}, "error_in_%": {"Cu and Lu_3 at 400 eV": -21.5, "Cu_pv and Lu at 400 eV": 40.9, "Cu_sv_GW and Lu at 900 eV": 46.0}}, {"distance_Å": 1.6, "all_electrons_eV": 6.72, "VASP_eV": {"Cu and Lu_3 at 400 eV": 5.612, "Cu_pv and Lu at 400 eV": 8.888, "Cu_sv_GW and Lu at 900 eV": 8.859}, "error_in_%": {"Cu and Lu_3 at 400 eV": -16.5, "Cu_pv and Lu at 400 eV": 32.3, "Cu_sv_GW and Lu at 900 eV": 31.8}}, {"distance_Å": 1.8, "all_electrons_eV": 1.607, "VASP_eV": {"Cu and Lu_3 at 400 eV": 1.503, "Cu_pv and Lu at 400 eV": 2.105, "Cu_sv_GW and Lu at 900 eV": 1.984}}, {"distance_Å": 2.0, "all_electrons_eV": -0.68, "VASP_eV": {"Cu and Lu_3 at 400 eV": -0.738, "Cu_pv and Lu at 400 eV": -0.537, "Cu_sv_GW and Lu at 900 eV": -0.575}}, {"distance_Å": 2.2, "all_electrons_eV": -1.721, "VASP_eV": {"Cu and Lu_3 at 400 eV": -1.772, "Cu_pv and Lu at 400 eV": -1.66, "Cu_sv_GW and Lu at 900 eV": -1.673}}, {"distance_Å": 2.4, "all_electrons_eV": -2.126, "VASP_eV": {"Cu and Lu_3 at 400 eV": -2.144, "Cu_pv and Lu at 400 eV": -2.088, "Cu_sv_GW and Lu at 900 eV": -2.093}}]}, "notes_on_the_results": {"doubts": ["At 0.8, 0.9, 1, 1.1, 1.2, 1.3, 1.4 Å a coupled-cluster amplitude is over 0.25, so one determinant describes the pair poorly, and MP2 and CCSD(T) are less sure there."]}, "run_times": ["a free atom's levels in PySCF, in r²SCAN and then Hartree–Fock, to choose its frozen core, 2 runs (1 atoms): 3 to 18 s each on 16 vCPUs (AMD EPYC).", "all-electron runs of a free atom in PySCF: a search of its configurations in r²SCAN, and then LDA, PBE0, ωB97M-V, Hartree–Fock, MP2 and CCSD(T), 2 runs (1 atoms): 24 to 147 s each on 16 vCPUs (AMD EPYC).", "all-electron runs of the pair at each distance in PySCF: a search of its configurations in r²SCAN, and then LDA, PBE0, ωB97M-V, Hartree–Fock, MP2 and CCSD(T) (2 atoms): 11,251 s on 32 vCPUs (AMD EPYC).", "a search of the pair's configurations, in all-electron Hartree–Fock in PySCF (2 atoms): 6,118 s on 16 vCPUs (Intel Xeon).", "all-electron runs of a free atom in PySCF, from each high-spin filling of its s and d orbitals: r²SCAN, LDA, PBE0, ωB97M-V, Hartree–Fock, MP2 and CCSD(T), 2 runs (1 atoms): 27 to 289 s each on 16 vCPUs (AMD EPYC, Intel Xeon).", "all-electron r²SCAN single points without spin in PySCF, of the pair and its atoms (2 atoms): 375 s on 16 vCPUs (Intel Xeon)."]}